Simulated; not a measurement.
{"formula": "KCeMnWO6", "space_group": "R3m", "property": "magnetic ground state among collinear orders", "method": {"name": "r²SCAN+U (U = 1 eV on Ce, 1.7 eV on Mn and 3 eV on W)", "program": "dft", "known_error": "On oxides and halides with a U in our tests, it told rightly whether a magnet has a net moment or is an antiferromagnet in 158 of 184, missed measured ordered moments by 0.3 μB on average, and gave an order to 10 of 11 that really have none."}, "notes": ["The moments are spins alone, and a site's is that within a sphere whose radius is about 0.4 of its atom's shortest bond.", "The values with spin–orbit coupling rest on a further run, with no atom moved and the spins started along c. All the others leave it out. A small change in Ce's spin doesn't show that the coupling matters little.", "In our tests on oxides, the gap in r²SCAN with a U missed measured ones by 0.5 eV on average, and was about as often too wide as too narrow."], "caution": "Some of these results are doubtful; see the notes after them.", "values": {"magnetic_order": "antiferromagnetic", "kind_of_order_is_decided_in_this_method": true, "net_moment_μB_per_formula_unit": 0.0, "site_moments_μB": {"Ce": [0.95, -0.95], "Mn": [4.11, -4.11]}, "with_spin_orbit": {"sizes_of_spin_moments_μB": {"Ce": 0.94, "Mn": 4.11}}, "without_it_on_the_same_k_points": {"sizes_of_spin_moments_μB": {"Ce": 0.95, "Mn": 4.11}}, "list_of_orders": [{"order": "the ground state's order (spins opposed in 1/3 of the Mn–Mn pairs at 5.70 Å, 2/3 at 5.74 Å and 1/3 of the Ce–Mn pairs at 3.42 Å)", "energy_meV_per_magnetic_atom": -5.0}, {"order": "spins opposed in 2/3 of the Mn–Mn pairs at 5.70 Å, 2/3 at 5.74 Å and 1/3 of the Ce–Mn pairs at 3.42 Å", "energy_meV_per_magnetic_atom": -4.7}, {"order": "spins opposed in 1/3 of the Mn–Mn pairs at 5.70 Å, 2/3 at 5.74 Å and 2/3 of the Ce–Mn pairs at 3.42 Å", "energy_meV_per_magnetic_atom": -4.6}, {"order": "spins opposed in all of the Mn–Mn pairs at 5.70 Å, none at 5.74 Å and none of the Ce–Mn pairs at 3.42 Å", "energy_meV_per_magnetic_atom": -3.2}, {"order": "parallel spins", "energy_meV_per_magnetic_atom": 0}, {"order": "Ce opposed to Mn (spins opposed in none of the Mn–Mn pairs at 5.70 Å, none at 5.74 Å and all of the Ce–Mn pairs at 3.42 Å)", "energy_meV_per_magnetic_atom": 2.1}]}, "structure": {"cell": {"a": 5.742, "c": 13.903}, "sites": [["K", "3a", 0, 0, 0], ["Ce", "3a", 0, 0, 0.4758], ["Mn", "3a", 0, 0, 0.7492], ["W", "3a", 0, 0, 0.2499], ["O", "9b", 0.1503, 0.8497, 0.3442], ["O", "9b", 0.1742, 0.8258, 0.8464]], "relaxed_in": "r²SCAN+U (U = 1 eV on Ce, 1.7 eV on Mn and 3 eV on W)", "starting_structure": "a calculated one from the Alexandria database"}, "ground_state": {"method": "r²SCAN+U", "program": "dft", "energy_above_hull_meV_per_atom": 71}, "notes_on_the_results": {"notes": ["By their coarse meshes of k-points, the list's energies can be several meV off.", "The crystal's relaxation began in space group F-43m with 10 atoms in the primitive cell, and didn't keep that symmetry.", "Another structure of this formula, one from the Materials Project in space group Cm, lies 41 meV per atom below the crystal.", "Mn spins are opposed in 1/3 of the Mn–Mn pairs at 5.70 Å and in 2/3 at 5.74 Å. Ce spins are opposed in 1/3 of the Ce–Ce pairs at 5.70 Å and in 2/3 at 5.74 Å. The spins form (−1 1 1) layers 1.3 to 3.4 Å apart, two up and two down. In the usual cubic axes of the undistorted crystal, they are (111) layers.", "This is the lowest state found from eight collinear starts. The list's distances and energies, per Ce or Mn atom, are from rougher runs with fewer k-points, on the structure relaxed from parallel spins. With the full k-points, and relaxed only where that promised a gain, this state lies 5.0 meV per Ce or Mn atom below parallel spins. Relaxing this order promised next to no gain, so its structure is the one to which the parallel start relaxed. In rougher runs, whose k-points may differ, another magnetic order lies only 1.1 meV per Ce or Mn atom above the one that is given, and has a gap in r²SCAN+U that is about 0.3 eV narrower. The list leaves out further states, from −3.8 up.", "The electrons with a U may settle in several states, and this is the lowest that a search found in this cell. The orbitals with a U have less symmetry than the starting structure, and the atoms were free to follow. An order of f orbitals can distort a crystal far more here than it really does. The moment on Ce is the spin alone, without the orbital moment, which opposes the spin and is usually larger."]}}